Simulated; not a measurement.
{"formula": "Mn3Pt", "space_group": "P6_3/mmc", "property": "magnetic moments under pressure", "method": {"name": "r²SCAN, from cells of slightly less and more volume with the shape and atoms relaxed, at 0 K", "program": "dft", "known_error": "In our tests of r²SCAN on three strongly magnetic metals, the net moment's fall with pressure was within 12% of the measured one in two of them, but three times too small in YFe₂, and in 29 crystals whose d ln m/d ln V was 1 or more, another meta-GGA found no magnetic order in half, and typically differed by a factor of two in the rest."}, "notes": ["r²SCAN can give V, Cr or Mn moments that are too large, or that the real metal lacks, and may then make it far too soft. In one test, on ten metals in which a third or more of the atoms were of those elements and had at least 1 μB, three bulk moduli were 24 to 43% below the measured ones, and the rest within 18%.", "The values leave out spin–orbit coupling.", "The remaining notes are on the crystal's structure and ground state.", "r²SCAN can give a metal moments that are too large, or that the real one lacks, and can choose the wrong order.", "r²SCAN's large moments on Mn made several metals' volumes over 5% too large in our tests."], "caution": "The crystal's structure or ground state is in some doubt; see the notes after the results.", "structure": {"cell": {"a": 5.465, "c": 4.5}, "sites": [["Mn", "6h", 0.831, 0.662, 0.25], ["Pt", "2c", "1/3", "2/3", 0.25]], "relaxed_in": "r²SCAN", "starting_structure": "a calculated one from the Materials Project"}, "values": {"log_moment_slope_with_log_volume": 0.61, "hydrostatic_bulk_modulus_GPa": 118}, "measured": ["Measured on Mn3Pt (Pm-3m): bulk modulus 111 GPa."], "ground_state": {"method": "r²SCAN", "program": "dft", "energy_above_hull_meV_per_atom": 24, "magnetic_order": "ferrimagnetic"}, "notes_on_the_results": {"notes": ["With 2% less and more volume (steps of 0.02 in ln V), and the shape and atoms relaxed, in the same magnetic order, the pressure changes by +2.47 and −2.26 GPa, which is a bulk modulus of 118 GPa. Each 1% of volume changes a by 0.34% and c by 0.32%.", "The integral of the spin density's size, which is 3.08 μB per atom, changes by −1.24% when squeezed and by +1.20% when stretched, so d ln m/d ln V is 0.61. The net moment changes by −0.055 and +0.058 μB per formula unit.", "The remaining notes are on the crystal's structure and ground state.", "The crystal lies 24 meV per atom above another structure of this formula, one built by analogy with a form of Ni₃Pt, in space group I4/mmm.", "Another structure of this formula, one from the Materials Project in space group P-4m2, lies 12 meV per atom below the crystal.", "A non-collinear magnetic order, of which none was calculated, is likely to be lower.", "In its magnetic order, a distortion shifts atoms by up to 0.03 Å, which is averaged out in the structure that is given."]}, "run_times": {"this_property": ["r²SCAN relaxation in a fixed cell, 8 runs (8 atoms, 768 k-points, spin-polarised): from 15 s (1 step) to 28 s (4 steps) on 16 vCPUs (AMD EPYC), summing to 2.8 min."]}}